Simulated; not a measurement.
{"formula": "FeCoAl2", "space_group": "P4/mmm", "property": "orbital make-up of the electronic states", "method": {"name": "r²SCAN, with Löwdin's projections of the states", "program": "our DFT code", "known_error": "In our tests on 61 crystals, our DFT code and VASP agreed within 0.05 eV on a centre and 1 point on a share nine times in ten, but another choice of orbitals often changes a share by 10 to 60% of itself, and typically moves a centre by 0.1 eV, or by 0.3 for an early metal's d and 0.7 for a metal's p."}, "notes": ["Our DFT code projects the states on free atoms' orbitals, made orthogonal by Löwdin's method, and our own script averages over energy, so counts and shares are approximate.", "A shell's centre is the mean energy of the middle 80% of its filled states, over all its element's atoms, and its marks are the means around their 10% and 90% points. Its count includes its share of the bonds, so a formally empty shell has one too.", "Energies are from the Fermi level, and states are counted down to −12 eV, or −17 for Al 3p. A shell may have gaps between its marks, so its centre is a mean and needn't be a level. Weight in a distant band can pull a mark far out, and the centre too.", "Densities of states are of both spins, and are converged to about 5%, except beside narrow peaks and in dips. Those at the Fermi level are averaged over about 0.1 eV, so beside a steep edge they take in its tail.", "The rest of the states lies in shells that aren't named, such as most elements' outer s, or in no orbital, as between the atoms. Most metals' empty p shells aren't projected on, so their neighbours' counts and shares take in part of that weight.", "The remaining notes are on the crystal's structure and ground state.", "r²SCAN puts the magnetic metals Cr, Fe and Co too low in energy beside many of their compounds, so one that has been made can seem unstable, most of all where that element is among its competing phases.", "r²SCAN can give a metal moments that are too large, or that the real one lacks, and can choose the wrong order."], "structure": {"cell": {"a": 2.781, "c": 6.177}, "sites": [["Fe", "1a", 0, 0, 0], ["Co", "1b", 0, 0, 0.5], ["Al", "2h", 0.5, 0.5, 0.2642]], "relaxed_in": "r²SCAN", "starting_structure": "a calculated one from the Alexandria database"}, "values": {"filled_shells": {"Fe 3d": {"electrons_per_atom": 6.9, "centre_eV": -2.22, "lower_mark_eV": -4.2, "upper_mark_eV": -0.6}, "Co 3d": {"electrons_per_atom": 8.1, "centre_eV": -2.02, "lower_mark_eV": -4.0, "upper_mark_eV": -0.9}, "Al 3p": {"electrons_per_atom": 2.4, "centre_eV": -4.23, "lower_mark_eV": -8.1, "upper_mark_eV": -1.4}}, "states_at_the_fermi_level_per_eV_per_atom": 0.26, "mean_states_per_eV_per_atom_in_ranges_from_the_fermi_level": {"−1.5 to 0 eV": 1.04, "−0.3 to 0 eV": 0.27, "0 to 0.3 eV": 0.21, "0 to 1.5 eV": 0.5}, "shares_at_the_fermi_level_percent": {"Fe 3d": 55, "Co 3d": 20, "Al 3p": 17, "the rest": 8}, "states_at_the_fermi_level_per_eV_per_atom_of_its_element": {"Fe 3d": 0.58, "Co 3d": 0.21, "Al 3p": 0.089}}, "ground_state": {"method": "r²SCAN", "program": "our DFT code", "energy_above_hull_meV_per_atom": 15, "magnetic_order": "antiferromagnetic"}, "notes_on_the_results": {"notes": ["Within 1.5 eV of the Fermi level the density of states, per eV and atom and averaged over about 0.1 eV, is highest (1.94) at −1.25 eV. It stays above half of that from −2.28 to −0.83 eV, which reaches beyond those 1.5 eV. Within 1.5 eV of the Fermi level it is lowest (0.16) at +0.30 eV."]}, "run_times": {"this_property": ["Our DFT code, r²SCAN single point with density of states (8 atoms, 486 k-points, 3,179-point k-mesh for the density of states, spin-polarised): 21 s on 16 vCPUs (AMD EPYC)."]}}